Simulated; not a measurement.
{"material": "amorphous SiO₂/largely crystalline HfO₂ with an oxide layer of 50% Rb and 50% Sr, at 10.9×10¹⁴ cations/cm²", "family": "thinner and thicker dipole layers between amorphous silica and largely crystalline hafnia", "design": {"dopant": "Rb", "codopant": "Sr", "share": 50, "cations": 12}, "added_cations_1e14_per_cm2": {"Rb": 5.44, "Sr": 5.44}, "method": "Learned potentials made this structure. NEP89 quenched the two films, and PET-MAD relaxed them, and then, with every mass set to 25 u, melted the middle of the stack at 5000 K, held it at 3200 K for 4.5 ps, cooled it to 1400 K in 9 ps and then to 100 K, and relaxed it. r²SCAN at 500 eV (PAW, Γ point, dipole correction) then relaxed it for up to 12 steps, towards 0.12 eV/Å. Atoms tagged 0 stayed where the potentials put them, and those tagged 2 moved as one body. The undoped stacks' and crystalline oxides' values were calculated beforehand in the DFT code, with the same PAW files. A threshold shift is the vacuum step of a blank, which is the same stack with a layer of HfO₂, less this stack's. The blank's layer has as many cations as this one. What HSE06 adds to the blank is taken from a blank with eight. No cell was tested for whether bonds still join the silica to the hafnia.", "check_against_measurements": "At this dose the method failed its check. With La, Al and Y, mean shifts from the blank were 0.37 V off, where predicting no shift gives 0.29, though the three came out in the measured order. From the stack with no layer, which wasn't the check's zero, they were 0.20 V off. The measured values were interpolated or scaled from other doses, and the other elements and quantities are unchecked at this one. No measured shift was compared for Rb. Measured with Sr alone, in other stacks: the most negative of five caps of unknown dose (Kirsch et al., Applied Physics Letters, 2008), whose shifts were 0.25 to 0.6 V in size (Sivasubramani et al., VLSI Symposium 2007).", "limits": "There is no silicon channel, gate metal or fixed charge, and the layer was put at the interface by hand. The potentials have no explicit long-range electrostatics. PET-MAD's energies favour large dipoles more than r²SCAN's do, so it probably exaggerates differences between layers. The slab's free faces can set its gap. The melt's height is fixed by an assumed volume for each oxide, which the added thickness mostly repeats.", "note": "This is one small glass. Its step scatters from glass to glass by 0.6 to 1.2 V, depending on the layer, so only the mean of many is a prediction. A state's shares are as the DFT code divides it among the atoms, and another division would give other shares.", "zero_of_the_shifts": "The blank only adds HfO₂ to HfO₂, which should shift nothing, yet its vacuum step lies 0.41 ± 0.05 V from that of the stack with no layer, for an unknown cause. So the zero of these shifts is unsure by about that much, and those from the blank were mostly more negative than the measured ones.", "threshold_shift_of_all_cells_V": {"mean": -2.36, "standard_error": 0.113, "cells": 120, "mean_from_the_stack_with_no_layer": -1.944}, "r2SCAN": {"vacuum_step_hafnia_less_silica_eV": 0.805, "slab_gap_eV": 3.009, "highest_filled_state_shares": {"O": 0.91, "Si": 0.0, "Hf": 0.0, "Rb": 0.03, "Sr": 0.05}, "lowest_empty_state_shares": {"O": 0.67, "Si": 0.27, "Hf": 0.0, "Rb": 0.04, "Sr": 0.02}, "threshold_shift_V": -2.787, "largest_force_left_eV_per_angstrom": 0.113, "dopants": {"Rb": {"effective_coordination_number": 5.23, "oxygen_bond_angstrom": 2.874, "share_of_its_oxygens_on_Si": 0.62, "share_of_its_oxygens_on_Hf": 0.33}, "Sr": {"effective_coordination_number": 4.76, "oxygen_bond_angstrom": 2.475, "share_of_its_oxygens_on_Si": 0.29, "share_of_its_oxygens_on_Hf": 0.67}}, "Si_O_Si_bridges": 45, "oxygens_on_one_Si": 6, "O_O_bonds": 0}, "structure_from_the_learned_potentials": {"cell_angstrom": [10.5, 10.5, 31.0], "elements": "O O O O Si O Si O O O O O Si O O Si Si Si O Si Si O O O Si O Si O O Si O O O Si O O O O O Si Si O O Si O O O O O Si Si O O O O O O Si Si O Si O O O Si Si O O Si O O Si O O Hf Hf O O O O O O O O O Hf Hf O Hf O Hf Hf Hf Hf O O Hf O Hf O O O O O O O O Hf Hf O Hf Hf Hf O O O Hf O O O O O O Hf O Hf O O O O O O Hf Hf O O O Hf O O O O Hf Hf O O O Rb Rb O O Sr Sr Rb Rb Rb Rb O Sr Sr O O Sr Sr O", "tags": "101100001101111010111001000011101101111100010001011101000000111001010010112112121122211212111222212212111212222211222221211211111212212111122212111111111111111111111", "positions_angstrom": [[2.226, 7.166, 10.567], [8.443, 6.073, 7.999], [6.248, 5.353, 12.352], [5.373, 10.265, 12.095], [9.724, 2.888, 8.48], [2.887, 0.908, 8.184], [4.263, 3.494, 7.152], [10.034, 6.24, 5.989], [1.149, 9.628, 9.935], [2.997, 1.063, 10.553], [4.219, 4.968, 6.485], [10.223, 6.579, 10.301], [4.023, 2.363, 10.127], [4.804, 6.906, 10.628], [0.678, 6.796, 12.739], [7.697, 0.242, 6.01], [2.815, 4.24, 12.314], [8.454, 5.959, 6.366], [7.669, 0.946, 11.618], [1.054, 6.288, 11.242], [4.988, 6.396, 12.171], [3.634, 6.554, 8.347], [2.22, 6.694, 6.183], [10.115, 1.565, 12.33], [1.938, 1.7, 7.098], [7.77, 4.581, 5.775], [6.352, 8.117, 6.269], [4.83, 7.526, 6.125], [7.918, 5.545, 10.435], [6.253, 0.487, 10.987], [8.212, 3.43, 11.943], [3.028, 2.708, 6.396], [8.932, 8.846, 9.29], [9.159, 5.677, 9.408], [8.655, 2.882, 7.293], [9.203, 2.045, 9.781], [5.326, 7.721, 13.026], [3.592, 9.066, 9.403], [3.808, 3.391, 11.332], [8.915, 2.01, 11.413], [7.491, 9.409, 8.653], [9.236, 10.458, 5.566], [0.541, 7.594, 8.084], [2.599, 10.371, 9.477], [6.641, 9.567, 5.537], [3.904, 3.24, 8.745], [10.012, 4.357, 9.115], [6.624, 9.813, 9.924], [6.643, 8.289, 7.852], [3.573, 7.44, 9.714], [7.781, 4.978, 11.952], [3.457, 9.553, 13.665], [7.672, 0.173, 7.644], [9.56, 7.974, 14.325], [0.144, 10.117, 7.851], [0.609, 8.67, 5.682], [5.844, 3.1, 6.981], [0.024, 8.908, 8.932], [0.727, 7.261, 6.483], [7.322, 1.73, 5.458], [9.964, 6.491, 13.884], [2.368, 3.359, 13.543], [1.552, 4.757, 11.372], [1.306, 0.767, 5.926], [0.179, 10.134, 6.221], [5.024, 9.351, 13.449], [0.671, 2.4, 7.899], [8.728, 5.782, 12.999], [3.73, 6.478, 6.75], [7.495, 7.1, 5.723], [5.504, 1.699, 10.215], [7.357, 3.101, 6.364], [4.952, 5.327, 21.933], [2.646, 3.274, 20.541], [7.394, 7.098, 25.114], [0.941, 3.703, 21.456], [10.143, 5.317, 21.905], [8.542, 1.848, 25.542], [2.795, 7.223, 20.058], [8.868, 3.599, 23.729], [7.455, 5.496, 21.321], [10.151, 8.836, 21.825], [3.292, 5.344, 25.54], [0.894, 3.595, 23.536], [0.855, 8.847, 25.495], [0.802, 0.001, 21.408], [3.496, 7.116, 17.869], [8.543, 8.846, 25.542], [6.485, 3.5, 21.393], [6.143, 3.6, 23.53], [3.592, 9.203, 20.319], [3.967, 1.922, 19.824], [1.126, 7.163, 21.406], [7.394, 3.598, 25.116], [3.298, 8.851, 25.539], [6.102, 8.849, 25.484], [4.734, 8.85, 24.009], [3.53, 9.102, 18.314], [9.986, 8.848, 24.02], [3.297, 1.848, 25.538], [5.136, 3.697, 19.82], [3.613, 3.598, 23.721], [5.224, 6.678, 19.657], [0.002, 6.813, 19.793], [2.514, 0.502, 20.332], [3.618, 7.098, 23.729], [3.602, 1.866, 17.935], [4.733, 1.85, 24.009], [7.397, 0.097, 25.116], [0.853, 1.849, 25.497], [9.985, 1.849, 24.021], [2.147, 3.596, 25.119], [6.603, 0.167, 21.254], [7.663, 1.863, 21.56], [8.866, 7.101, 23.724], [6.097, 5.349, 25.486], [2.147, 7.098, 25.12], [6.144, 7.096, 23.528], [0.896, 7.101, 23.535], [7.801, 3.586, 19.632], [3.617, 0.101, 23.722], [2.141, 5.406, 21.702], [10.406, 0.216, 19.62], [2.152, 0.098, 25.121], [5.087, 0.144, 19.941], [6.163, 7.1, 21.405], [8.443, 6.149, 18.395], [0.037, 1.878, 21.853], [5.085, 1.921, 21.817], [0.85, 5.352, 25.488], [2.117, 8.944, 21.688], [8.54, 5.351, 25.539], [4.731, 5.348, 24.011], [3.607, 5.209, 20.324], [6.101, 1.851, 25.483], [4.88, 8.738, 21.857], [7.671, 0.372, 19.433], [9.037, 1.848, 19.378], [7.328, 8.706, 21.098], [8.87, 0.098, 23.73], [0.896, 0.097, 23.54], [6.145, 0.097, 23.529], [9.033, 5.259, 20.08], [9.981, 5.351, 24.015], [9.533, 1.908, 17.544], [2.925, 5.199, 18.414], [10.426, 5.562, 15.081], [5.619, 0.009, 17.195], [3.592, 3.956, 15.964], [10.393, 3.753, 19.714], [4.941, 6.464, 16.739], [0.459, 5.652, 17.534], [6.321, 5.086, 18.151], [8.767, 0.025, 14.919], [10.141, 2.968, 14.805], [7.011, 7.12, 15.269], [8.148, 8.495, 11.991], [3.683, 5.596, 12.72], [1.487, 0.64, 17.602], [1.613, 8.491, 14.785], [1.097, 0.264, 15.257], [6.105, 9.645, 14.571], [8.967, 8.732, 19.431], [1.921, 0.994, 13.12], [1.901, 7.314, 16.77]]}, "structure_after_r2SCAN": {"cell_angstrom": [10.5, 10.5, 31.0], "elements": "O O O O Si O Si O O O O O Si O O Si Si Si O Si Si O O O Si O Si O O Si O O O Si O O O O O Si Si O O Si O O O O O Si Si O O O O O O Si Si O Si O O O Si Si O O Si O O Si O O Hf Hf O O O O O O O O O Hf Hf O Hf O Hf Hf Hf Hf O O Hf O Hf O O O O O O O O Hf Hf O Hf Hf Hf O O O Hf O O O O O O Hf O Hf O O O O O O Hf Hf O O O Hf O O O O Hf Hf O O O Rb Rb O O Sr Sr Rb Rb Rb Rb O Sr Sr O O Sr Sr O", "tags": "101100001101111010111001000011101101111100010001011101000000111001010010112112121122211212111222212212111212222211222221211211111212212111122212111111111111111111111", "positions_angstrom": [[2.208, 7.208, 10.547], [8.443, 6.073, 7.999], [6.222, 5.386, 12.332], [5.344, 10.266, 12.064], [9.724, 2.888, 8.48], [2.887, 0.908, 8.184], [4.263, 3.494, 7.152], [10.034, 6.24, 5.989], [1.14, 9.639, 9.932], [2.972, 1.079, 10.551], [4.219, 4.968, 6.485], [10.212, 6.602, 10.271], [4.0, 2.373, 10.132], [4.793, 6.936, 10.624], [0.624, 6.892, 12.702], [7.697, 0.242, 6.01], [2.784, 4.282, 12.286], [8.454, 5.959, 6.366], [7.619, 0.999, 11.594], [1.031, 6.343, 11.233], [4.969, 6.437, 12.174], [3.634, 6.554, 8.347], [2.22, 6.694, 6.183], [10.098, 1.583, 12.258], [1.938, 1.7, 7.098], [7.77, 4.581, 5.775], [6.352, 8.117, 6.269], [4.83, 7.526, 6.125], [7.899, 5.556, 10.409], [6.223, 0.496, 10.97], [8.193, 3.466, 11.92], [3.028, 2.708, 6.396], [8.929, 8.847, 9.275], [9.153, 5.678, 9.41], [8.655, 2.882, 7.293], [9.162, 2.053, 9.754], [5.284, 7.761, 13.029], [3.582, 9.078, 9.369], [3.78, 3.432, 11.303], [8.876, 2.042, 11.389], [7.491, 9.409, 8.653], [9.236, 10.458, 5.566], [0.541, 7.594, 8.084], [2.59, 10.38, 9.484], [6.641, 9.567, 5.537], [3.904, 3.24, 8.745], [10.012, 4.357, 9.115], [6.621, 9.827, 9.913], [6.643, 8.289, 7.852], [3.565, 7.456, 9.708], [7.757, 5.017, 11.936], [3.424, 9.627, 13.657], [7.672, 0.173, 7.644], [9.495, 7.94, 14.396], [0.144, 10.117, 7.851], [0.609, 8.67, 5.682], [5.844, 3.1, 6.981], [0.024, 8.908, 8.932], [0.727, 7.261, 6.483], [7.322, 1.73, 5.458], [9.939, 6.498, 13.876], [2.315, 3.396, 13.492], [1.524, 4.813, 11.35], [1.306, 0.767, 5.926], [0.179, 10.134, 6.221], [4.985, 9.393, 13.447], [0.671, 2.4, 7.899], [8.699, 5.828, 12.967], [3.73, 6.478, 6.75], [7.495, 7.1, 5.723], [5.473, 1.703, 10.192], [7.357, 3.101, 6.364], [4.524, 5.619, 21.813], [2.224, 3.537, 20.431], [6.966, 7.369, 24.992], [0.505, 3.962, 21.33], [9.693, 5.559, 21.766], [8.114, 2.119, 25.42], [2.384, 7.487, 19.96], [8.44, 3.87, 23.607], [7.017, 5.767, 21.149], [9.739, 9.116, 21.676], [2.863, 5.615, 25.417], [0.466, 3.866, 23.414], [0.427, 9.118, 25.372], [0.394, 0.28, 21.282], [3.159, 7.372, 17.796], [8.115, 9.117, 25.42], [6.084, 3.752, 21.293], [5.714, 3.871, 23.407], [3.19, 9.46, 20.231], [3.569, 2.189, 19.74], [0.712, 7.434, 21.294], [6.966, 3.869, 24.993], [2.869, 9.122, 25.416], [5.673, 9.12, 25.361], [4.305, 9.121, 23.887], [3.145, 9.378, 18.205], [9.557, 9.119, 23.898], [2.868, 2.119, 25.416], [4.726, 3.964, 19.729], [3.185, 3.869, 23.599], [4.804, 6.976, 19.524], [-0.411, 7.06, 19.68], [2.112, 0.762, 20.206], [3.19, 7.37, 23.607], [3.261, 2.111, 17.833], [4.305, 2.121, 23.886], [6.969, 0.368, 24.993], [0.424, 2.12, 25.375], [9.557, 2.12, 23.899], [1.719, 3.868, 24.997], [6.18, 0.423, 21.168], [7.229, 2.118, 21.472], [8.438, 7.372, 23.602], [5.669, 5.62, 25.364], [1.719, 7.369, 24.997], [5.716, 7.368, 23.405], [0.468, 7.372, 23.413], [7.395, 3.819, 19.524], [3.189, 0.372, 23.6], [1.698, 5.666, 21.59], [10.026, 0.482, 19.461], [1.723, 0.368, 24.998], [4.678, 0.401, 19.842], [5.742, 7.366, 21.295], [8.03, 6.383, 18.227], [-0.392, 2.142, 21.714], [4.659, 2.191, 21.696], [0.421, 5.623, 25.365], [1.703, 9.217, 21.58], [8.111, 5.622, 25.416], [4.302, 5.618, 23.889], [3.181, 5.461, 20.245], [5.673, 2.122, 25.36], [4.467, 9.009, 21.748], [7.267, 0.616, 19.343], [8.628, 2.087, 19.215], [6.911, 8.963, 21.014], [8.442, 0.369, 23.607], [0.467, 0.368, 23.417], [5.716, 0.368, 23.407], [8.615, 5.506, 19.934], [9.553, 5.622, 23.892], [8.95, 2.112, 17.349], [2.564, 5.463, 18.309], [10.469, 5.506, 14.984], [5.282, 0.277, 17.119], [3.147, 4.221, 15.929], [9.988, 4.01, 19.552], [4.558, 6.73, 16.595], [0.141, 5.866, 17.479], [5.887, 5.31, 18.073], [8.641, -0.007, 15.406], [9.932, 2.941, 14.761], [6.889, 7.204, 15.375], [8.207, 8.714, 12.154], [3.656, 5.63, 12.696], [1.336, 0.641, 17.576], [1.504, 8.606, 14.728], [0.927, 0.358, 15.204], [6.074, 9.712, 14.552], [8.578, 8.986, 19.392], [1.854, 1.064, 13.149], [1.515, 7.596, 16.768]]}, "run_times": ["melt and quench of 2 cells with the learned potential PET-MAD, 64 runs (165 atoms): 2,137 to 5,387 s each on 4 vCPUs (AMD EPYC, Intel Xeon).", "r²SCAN relaxation, 121 runs (165 atoms): 129 to 1,321 s each on 16 vCPUs (AMD EPYC, Intel Xeon).", "HSE06 single point, 4 runs (165 atoms): 450 to 978 s each on 16 vCPUs (AMD EPYC, Intel Xeon)."]}